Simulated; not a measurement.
{"formula": "(NH4)2C4O4", "space_group": "C2/m", "property": "spin–orbit splittings at the band edges", "method": {"name": "r²SCAN with spin–orbit coupling", "program": "dft", "known_error": "In our tests on 11 semiconductors with no atom heavier than tellurium, r²SCAN's split-off energies were typically 5% under the measured ones (in Carrier and Wei, arXiv:cond-mat/0403409), while its gaps are usually too narrow, and its spin splittings have had only one test against measurement (Sakano et al., arXiv:1205.3005)."}, "notes": ["The bands, and so the gap, were made self-consistent with spin–orbit coupling, with no atom moved.", "The crystal has an inversion, which with time reversal keeps every level twofold, so no band's spins are split.", "Coordinates of k are in the reciprocal axes of the conventional cell.", "The remaining notes are on the crystal's structure and ground state.", "In a crystal of molecules, the gap in r²SCAN+rVV10 was typically 35 to 45% narrower than by G₀W₀ in our tests."], "values": {"r²SCAN_gap_without_the_coupling_eV": 3.18, "r²SCAN_gap_with_the_coupling_eV": 3.18, "valence_top_at": "near k = (0.61, 0.06, −0.44)", "conduction_bottom_at": "Γ", "valence_spin_splitting_meV": 0, "valence_spin_splitting_coefficient_α_eV_Å": 0, "conduction_spin_splitting_meV": 0, "conduction_spin_splitting_coefficient_α_eV_Å": 0}, "structure": {"cell": {"a": 8.171, "b": 10.427, "c": 4.051, "beta": 109.95}, "sites": [["C", "4i", 0.0658, 0, 0.4633], ["C", "4i", 0.2229, 0, 0.366], ["H", "8j", 0.0558, 0.3393, 0.8568], ["H", "8j", 0.0974, 0.2266, 0.165], ["O", "8j", 0.218, 0.392, 0.6717], ["N", "4g", 0, 0.2831, 0]], "relaxed_in": "r²SCAN+rVV10", "starting_structure": "a measured one from the Crystallography Open Database"}, "ground_state": {"method": "r²SCAN+rVV10", "program": "dft", "energy_above_hull_meV_per_atom": 181, "magnetic_order": "none"}, "notes_on_the_results": {"notes": ["Without the coupling, neither edge is a threefold level that lies clear of the other bands, so no split-off energy is given."]}, "run_times": {"this_property": ["r²SCAN single point, 2 runs (18 atoms): 6 s (75 k-points) and 9 s (240 k-points) on 4 vCPUs.", "r²SCAN single point with band energies, 2 runs (18 atoms, 75 k-points): 8 s (bands at 24 k-points) and 17 s (bands at 105 k-points) on 4 vCPUs (Intel Xeon 6975P-C).", "r²SCAN+SOC single point with band energies (18 atoms, 75 k-points, with a search for the band edges over many further k-points): 9 s on 16 vCPUs (Intel Xeon).", "Together these used 5.1 vCPU-minutes."]}}